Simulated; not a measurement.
{"material": "amorphous Ge₅₀Se₂₉Te₂₁", "family": "infrared chalcogenide glasses", "design": {"base": "Ge", "second": "Se", "second_percent": 29, "third": "Te", "third_percent": 21, "fourth": null, "fourth_percent": 0}, "nominal_atomic_percent": {"Ge": 50.0, "Se": 29.0, "Te": 21.0}, "method": "One cell of this glass, which learned potentials quenched from the melt and DFT then relaxed. One cell's values scatter about the glass's. The melts were cooled under a load, which was chosen to bring six trial glasses near their measured densities. So fast a quench leaves more disorder than a real glass has, and the composition may really crystallise or unmix. VASP then calculated the cells in r²SCAN+rVV10 at one k-point, without spin. A learned potential proposes how the ions follow a strain or a field, and directions in which it slides are pinned. That can leave one cell's modulus a fifth too high. The moduli are Voigt's averages, an upper bound. Neighbours are counted within 0.4 Å of the sum of their covalent radii but not across four-membered rings, and their means are over the atoms. The mean bond length averages each kind of bond's median. The formation energy is from the elements' crystals and molecules, with no correction. The electrons' responses are plain r²SCAN's. The spectrum is of independent electrons on a finer mesh, with the empty bands raised by HSE06's shift. Tauc's line is fitted where α is 100,000 to 400,000 per cm. The index is at 1550 nm, from that spectrum alone. The index leaves out the defects' absorption, below the Tauc gap or under 0.25 eV in r²SCAN. A nearly gapless cell's index can be a fifth from the others'.", "check_against_measurements": {"summary": "Against measurements on chalcogenide films and glasses, this method's mean error, and its root-mean-square error in a change, were: density 3% low and 4% (32 cases, and 1 with no value); Young's modulus 14% low and 20% (32 cases); index 7% high and 11% (18 cases); dielectric constant κ 4% high and 24% (8 cases, and 2 with no value); Tauc gap 22% low and 29% (27 cases). Over amorphous materials of all sorts, they were 1% high and 2% for 50 bond lengths, and 1% high and 13% for 53 coordination numbers. Between like materials the Tauc gap did no better than predicting no change. There were too few cases to judge dielectric constant κ. No formation energy or thermal conductivity was compared.", "properties": {"density": {"bar": "met", "least_change_taken_as_resolved": "10%"}, "Young's modulus": {"bar": "missed, with an error in a change of 20%, against a bar of 13% and 44% for predicting no change", "least_change_taken_as_resolved": "22%"}, "refractive index": {"bar": "missed, with an error in a change of 11%, against a bar of 3.5% and 22% for predicting no change", "least_change_taken_as_resolved": "13%"}, "mean bond length": {"bar": "missed, with an error in a change of 2.7% among films, against a bar of 2% and 22% for predicting no change", "least_change_taken_as_resolved": "4%"}, "mean coordination number": {"bar": "missed, with an error in a change of 13% (15% among films), against a bar of 10% and 69% for predicting no change", "least_change_taken_as_resolved": "17%"}}, "failed": {"Tauc gap, between like materials": "an error in a change of 29%, against a bar of 9% and 24% for predicting no change"}}, "atoms_in_the_cell": {"Ge": 50, "Se": 29, "Te": 21}, "density_g_per_cm3": 5.094, "youngs_modulus_gpa": 28.718, "mean_coordination": 3.0, "mean_bond_length_angstrom": 2.582, "formation_energy_ev_per_atom": -0.035, "bulk_modulus_gpa": 22.696, "shear_modulus_gpa": 11.139, "failures": [], "structure_from_the_learned_potential": {"cubic_cell_side_angstrom": 14.152, "positions_angstrom": {"Ge": [[6.82, 6.969, 10.282], [1.185, 4.515, 5.228], [4.975, 2.995, 0.146], [0.723, 3.843, 9.266], [3.839, 1.899, 12.201], [12.525, 6.755, 12.879], [7.347, 12.328, 13.304], [0.25, 8.609, 3.706], [10.082, 7.025, 7.067], [9.511, 13.588, 10.142], [5.584, 12.968, 7.996], [8.751, 4.754, 0.358], [6.742, 3.373, 3.818], [2.627, 12.285, 12.424], [6.658, 0.968, 3.15], [12.036, 13.73, 2.862], [8.488, 13.48, 3.919], [1.668, 12.655, 3.002], [12.709, 4.629, 0.1], [1.398, 1.629, 12.245], [8.802, 12.163, 8.119], [13.87, 9.753, 10.85], [12.399, 6.593, 10.394], [10.746, 2.996, 3.137], [8.397, 5.797, 5.73], [13.283, 11.689, 5.574], [11.95, 1.257, 11.355], [4.68, 6.343, 5.323], [5.524, 5.079, 11.499], [2.063, 10.684, 10.583], [7.082, 8.605, 8.071], [3.545, 14.113, 9.087], [8.71, 10.197, 12.404], [10.189, 7.241, 13.801], [0.855, 6.565, 2.178], [8.219, 6.984, 3.469], [9.385, 10.306, 2.161], [13.504, 12.349, 10.001], [2.856, 11.219, 4.677], [3.743, 14.007, 2.059], [11.651, 4.072, 7.234], [2.163, 6.738, 11.408], [11.879, 10.958, 3.568], [4.894, 11.473, 6.112], [10.2, 7.185, 9.531], [2.934, 3.814, 3.669], [10.571, 1.579, 13.79], [6.024, 8.795, 4.048], [4.835, 8.547, 13.311], [4.973, 11.388, 1.836]], "Se": [[7.499, 14.125, 7.193], [2.366, 11.971, 8.599], [12.063, 8.585, 4.162], [12.42, 4.286, 9.707], [12.234, 6.318, 6.427], [4.418, 13.717, 11.495], [5.995, 0.753, 0.821], [3.674, 9.533, 3.136], [3.192, 5.948, 2.629], [10.353, 1.589, 9.567], [10.743, 3.962, 12.888], [10.482, 9.701, 14.128], [6.482, 5.97, 7.153], [10.54, 0.756, 4.427], [3.294, 10.801, 14.134], [6.653, 11.164, 4.526], [14.011, 7.923, 9.241], [6.898, 3.524, 12.729], [11.522, 12.874, 11.468], [6.684, 5.291, 2.4], [7.284, 8.127, 12.458], [4.764, 3.66, 5.241], [8.592, 3.414, 5.336], [8.764, 5.553, 10.389], [8.042, 0.053, 11.938], [3.973, 5.993, 13.147], [4.658, 0.236, 4.302], [8.942, 2.464, 1.489], [13.731, 5.085, 3.606]], "Te": [[4.685, 9.014, 6.99], [0.501, 8.339, 13.091], [0.121, 13.966, 4.672], [6.785, 9.351, 1.385], [9.113, 9.263, 6.175], [10.142, 9.708, 10.236], [12.051, 12.264, 7.772], [2.198, 2.104, 1.909], [9.211, 12.848, 1.28], [0.767, 13.703, 13.661], [3.899, 8.816, 10.687], [4.159, 3.323, 10.027], [14.147, 10.754, 2.055], [1.03, 9.836, 6.041], [12.712, 1.761, 1.329], [2.328, 6.236, 6.762], [14.081, 2.817, 6.731], [0.354, 1.12, 9.902], [0.683, 4.062, 12.66], [6.706, 11.145, 9.547], [10.599, 6.158, 2.159]]}}, "structure_relaxed_by_dft": {"cubic_cell_side_angstrom": 14.101, "positions_angstrom": {"Ge": [[6.814, 7.161, 10.277], [1.053, 4.245, 5.118], [4.988, 3.043, 0.115], [0.692, 3.723, 8.945], [3.878, 1.98, 12.075], [12.546, 6.734, 12.846], [7.399, 12.381, 13.334], [14.081, 8.397, 3.891], [9.87, 6.794, 7.195], [9.444, 13.601, 10.18], [5.608, 13.158, 7.746], [8.635, 4.831, 0.422], [6.714, 3.304, 3.88], [2.667, 12.278, 12.198], [6.722, 0.874, 3.242], [12.054, 13.867, 2.968], [8.556, 13.36, 4.273], [1.647, 12.205, 2.482], [12.371, 4.634, 0.206], [1.444, 1.715, 12.104], [8.887, 12.088, 8.173], [13.831, 9.651, 10.813], [12.454, 6.523, 10.355], [10.73, 3.13, 3.173], [7.996, 5.651, 6.044], [13.366, 11.732, 5.559], [11.905, 1.359, 11.309], [4.492, 5.91, 5.784], [5.513, 5.209, 11.441], [2.045, 10.687, 10.368], [6.972, 8.928, 8.253], [3.444, 0.14, 8.863], [8.89, 10.389, 12.275], [10.17, 7.315, 13.691], [0.658, 6.47, 2.178], [7.955, 7.069, 3.815], [9.738, 10.348, 1.911], [13.311, 12.378, 9.864], [2.889, 10.973, 4.347], [3.871, 13.761, 1.891], [11.406, 3.846, 7.234], [2.135, 6.399, 11.378], [11.753, 11.015, 3.708], [4.841, 12.076, 5.575], [10.248, 7.185, 9.561], [2.829, 3.678, 3.541], [10.425, 1.598, 13.76], [5.572, 7.946, 4.711], [4.649, 8.796, 13.168], [5.766, 11.03, 2.271]], "Se": [[7.693, 0.021, 6.984], [2.401, 12.014, 8.396], [11.779, 8.726, 4.594], [12.411, 4.223, 9.646], [11.916, 6.064, 6.268], [4.384, 13.781, 11.191], [6.036, 0.707, 0.884], [4.052, 9.16, 3.112], [3.008, 5.832, 2.534], [10.295, 1.624, 9.49], [10.539, 3.969, 12.799], [10.791, 9.745, 13.806], [6.107, 5.563, 7.586], [10.755, 1.007, 4.599], [3.702, 11.045, 13.896], [6.846, 11.267, 4.52], [14.015, 7.858, 9.131], [6.934, 3.663, 12.646], [11.468, 12.882, 11.476], [6.625, 5.243, 2.51], [7.202, 8.536, 12.335], [4.606, 3.477, 5.233], [8.456, 3.336, 5.505], [8.69, 5.682, 10.479], [7.981, 0.215, 11.94], [3.949, 5.871, 13.113], [4.557, 0.198, 4.31], [8.866, 2.533, 1.55], [13.526, 4.898, 3.569]], "Te": [[4.696, 9.098, 6.936], [0.692, 8.158, 13.046], [0.504, 13.767, 4.367], [7.377, 9.046, 1.468], [8.945, 9.11, 6.34], [10.136, 9.768, 9.985], [11.991, 12.736, 7.571], [2.3, 1.904, 1.751], [9.185, 12.869, 1.337], [0.847, 13.695, 13.528], [3.807, 8.699, 10.54], [4.299, 3.429, 9.907], [13.75, 10.376, 2.024], [1.158, 9.779, 5.965], [12.612, 1.991, 1.343], [2.029, 6.07, 6.749], [13.829, 2.548, 6.591], [0.339, 1.044, 9.807], [0.558, 4.025, 12.728], [6.534, 11.282, 9.473], [10.721, 6.331, 2.065]]}}, "run_times": ["melt and quench on a learned NEP in LAMMPS, and an anneal on PET-MAD-S 1.6, 6 runs (100 atoms): 1,094 to 1,122 s each on 4 vCPUs (AMD EPYC).", "r²SCAN+rVV10 relaxation in VASP, 6 runs (100 atoms): 552 to 1,377 s each on 16 vCPUs (AMD EPYC, Intel Xeon).", "r²SCAN response to a field in VASP, with no result, 3 runs: 69 to 95 s each on 16 vCPUs (AMD EPYC, Intel Xeon).", "r²SCAN+rVV10 elastic constants in VASP, 6 runs (100 atoms): 685 to 1,110 s each on 16 vCPUs (AMD EPYC).", "HSE06 levels in VASP, 4 runs (100 atoms): 155 to 223 s each on 16 vCPUs (AMD EPYC, Intel Xeon).", "r²SCAN optical spectrum in VASP, 4 runs (100 atoms): 383 to 454 s each on 16 vCPUs (AMD EPYC, Intel Xeon).", "r²SCAN response to a field in VASP (100 atoms): 2,756 s on 16 vCPUs (Intel Xeon).", "r²SCAN+rVV10 force constants in VASP (100 atoms): 730 s on 16 vCPUs (AMD EPYC)."]}